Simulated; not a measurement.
{"formula": "Sr2La3NpN6", "space_group": "C2/m", "property": "Mössbauer parameters", "of": {"nucleus": "237Np"}, "method": {"name": "r²SCAN", "program": "dft", "known_error": "In our tests its isomer shifts missed 6 measured ones by 6 mm/s on average, of a range of 92."}, "notes": ["The parameters are for atoms at rest. They are calculated with harder PAW data than usual. Velocities are for the γ ray of 59.54 keV. The coupling is eQVzz, for the ground level's tabulated quadrupole moment Q of +3886 mb (Stone, IAEA, INDC(NDS)-0833, 2021).", "The isomer shift is against NpAl₂, from the density at the nucleus by a straight line that is fitted to the measured shifts of 6 sites. So few sites, of which only one is in a metal, make the known error itself unsure. The one of Np(VI) was missed by 16 mm/s when it was left out of the fit. We haven't compared this nucleus's calculated couplings with measured ones.", "Spin–orbit coupling is left out, which can move the gradients at and beside Np. In our tests it moved some heavy elements' by next to nothing, and Bi's in Bi₂Se₃ by over half.", "The gradients are those of the magnetic state, whose order, uneven filling of the orbitals or slight distortion can give a site a gradient or an asymmetry that the structure's symmetry forbids.", "The remaining notes are on the crystal's structure and ground state.", "A partly filled 5f shell has several states in r²SCAN, and a calculation can end in one that is up to 0.1 eV per atom above the lowest, with another gap and another ranking of the magnetic orders.", "The ground state's moments on neptunium are the spins alone, without the orbital moments that spin–orbit coupling brings. The real moments on neptunium, and their order, may be quite different, or they may vanish.", "r²SCAN puts the filled 5f levels of neptunium too high and the empty ones too low, so the real gap may be much wider than r²SCAN's.", "r²SCAN can choose the wrong magnetic order, or give one to a crystal that really has none."], "caution": "The crystal's structure or ground state is in some doubt; see the notes after the results.", "values": {"sites": {"Np": {"isomer_shift_mm_per_s": -27, "quadrupole_coupling_mm_per_s": null}}}, "structure": {"cell": {"a": 6.431, "b": 11.106, "c": 6.396, "beta": 109.94}, "sites": [["Sr", "4g", 0, 0.1663, 0], ["La", "2c", 0, 0, 0.5], ["La", "4h", 0, 0.3415, 0.5], ["Np", "2b", 0, 0.5, 0], ["N", "4i", 0.2787, 0, 0.2703], ["N", "8j", 0.2113, 0.362, 0.2286]], "relaxed_in": "r²SCAN", "starting_structure": "a calculated one from the Alexandria database"}, "ground_state": {"method": "r²SCAN", "program": "dft", "energy_above_hull_meV_per_atom": 19, "magnetic_order": "antiferromagnetic", "kind_of_order_is_decided_in_this_method": false}, "notes_on_the_results": {"notes": ["At Np the calculation gives a quadrupole coupling eQVzz of +65.75 mm/s, from Vzz = +33.6 at 79° to its shortest bond (to N) and η = 0.30, with Vzz in 10²¹ V/m².", "No quadrupole coupling is given as a value, since the f shell may be partly filled, and this calculation can't be relied on for which of its orbitals are filled.", "No hyperfine field is given, since at Np it usually comes mostly from the 5f electrons' orbital moment, which needs spin–orbit coupling.", "The remaining notes are on the crystal's structure and ground state.", "The magnetic order is undecided, since the lowest states are too close to rank with confidence.", "The gap depends on the order: in r²SCAN and on the same k-points, another state, with a net moment of 2.0 μB per formula unit, has a gap that is 0.22 eV narrower."]}, "run_times": {"this_property": ["r²SCAN single point with electric field gradients (24 atoms, 96 k-points, spin-polarised, 800 eV cutoff): 4.1 min on 16 vCPUs (Intel Xeon)."]}}